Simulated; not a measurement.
{"formula": "La2Ir4ZnGe3", "space_group": "P-4m2", "property": "electric field gradients and quadrupole couplings", "method": {"name": "r²SCAN", "program": "dft", "known_error": "These runs use's own PAW data, which differ from the ground state's."}, "notes": ["The gradients are for atoms at rest. Vzz is the tensor's principal value of largest size. A coupling is the size of eQVzz/h, for the isotope's tabulated quadrupole moment Q (Stone, IAEA, INDC(NDS)-0833, 2021). A site's number counts its element's sites in the structure's order.", "Spin–orbit coupling is left out, which can move the gradients at and beside Ir. In our tests it moved some heavy elements' by next to nothing, and Bi's in Bi₂Se₃ by over half."], "caution": "Some of these results are doubtful; see the notes after them.", "structure": {"cell": {"a": 4.241, "c": 10.352}, "sites": [["La", "2g", 0, 0.5, 0.2542], ["Ir", "1a", 0, 0, 0], ["Ir", "1b", 0.5, 0.5, 0], ["Ir", "2g", 0, 0.5, 0.6333], ["Zn", "1c", 0.5, 0.5, 0.5], ["Ge", "1d", 0, 0, 0.5], ["Ge", "2g", 0, 0.5, 0.8722]], "relaxed_in": "r²SCAN", "starting_structure": "a calculated one from the Alexandria database"}, "values": {"sites": {"La": {"Vzz_1e21_V_per_m2": -3.7, "asymmetry": 0.65, "isotope": "139La", "quadrupole_coupling_size_MHz": 18.4, "highest_NQR_line_MHz": 3.77}, "Ir1": {"Vzz_1e21_V_per_m2": 7.63, "asymmetry": 0.0, "Vzz_axis": "along c", "isotope": "191Ir", "quadrupole_coupling_size_MHz": 151, "highest_NQR_line_MHz": 75.3}, "Ir2": {"Vzz_1e21_V_per_m2": 6.5, "asymmetry": 0.0, "Vzz_axis": "along c", "isotope": "191Ir", "quadrupole_coupling_size_MHz": 128, "highest_NQR_line_MHz": 64.2}, "Ir3": {"Vzz_1e21_V_per_m2": 20.8, "asymmetry": 0.25, "Vzz_axis": "at right angles to c", "isotope": "191Ir", "quadrupole_coupling_size_MHz": 411, "highest_NQR_line_MHz": 208}, "Zn": {"Vzz_1e21_V_per_m2": 1.18, "asymmetry": 0.0, "isotope": "67Zn", "quadrupole_coupling_size_MHz": 3.47, "highest_NQR_line_MHz": 1.04}, "Ge1": {"Vzz_1e21_V_per_m2": -3.95, "asymmetry": 0.0, "isotope": "73Ge", "quadrupole_coupling_size_MHz": 18.7, "highest_NQR_line_MHz": 3.12}, "Ge2": {"Vzz_1e21_V_per_m2": -4.75, "asymmetry": 0.1, "isotope": "73Ge", "quadrupole_coupling_size_MHz": 22.5, "highest_NQR_line_MHz": 3.75}}}, "ground_state": {"method": "r²SCAN", "program": "dft", "energy_above_hull_meV_per_atom": 0, "magnetic_order": "none"}, "notes_on_the_results": {"notes": ["By Löwdin's projections in the DFT code, Ir1's d orbitals hold 8.07 electrons, and dxy + dx²−y² − (dxz + dyz)/2 − dz² is −0.19, with z along the axis of Vzz; Ir2's d orbitals hold 8.07 electrons, and dxy + dx²−y² − (dxz + dyz)/2 − dz² is −0.19, with z along the axis of Vzz; Ir3's d orbitals hold 8.25 electrons, and dxy + dx²−y² − (dxz + dyz)/2 − dz² is −0.13, with z along the axis of Vzz. These counts move charge from anions to cations, so they compare only between sites with like neighbours, and to about 0.03 electron. A positive imbalance makes Vzz more positive, but uneven p orbitals, which aren't counted, often outweigh it.", "The gradient at Ir1, Ir2 and Ir3 is less sure than the known error says.", "At La, Zn, Ge1 and Ge2, a coarser mesh of k-points may change the gradient by up to a quarter, or by 0.04 × 10²¹ V/m² where it is small."]}, "run_times": {"this_property": ["r²SCAN single point with electric field gradients (10 atoms, 2,250 k-points): 2.7 min on 4 vCPUs (Intel Xeon).", "r²SCAN single point with electric field gradients on a coarser k-mesh as a check (10 atoms, 968 k-points): 77 s on 4 vCPUs (Intel Xeon).", "r²SCAN single point (10 atoms, 486 k-points): 46 s on 4 vCPUs (AMD EPYC).", "Together these used 19 vCPU-minutes."]}}